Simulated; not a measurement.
{"conductor": "TiSi2 (C54)", "space_group": "Fddd (70)", "shape": "a free-standing (001) film", "atoms_in_the_bare_cut's_repeat": "Ti2Si4", "nominal_thickness_nm_at_r²SCAN's_lattice": 0.43, "series": ["The (001) films of TiSi2 (C54)"], "about": "The ballistic conductance counts the channels that are open along the current, with the atoms at rest. It's the most that this perfect periodic structure could pass, with ideal contacts, and isn't a resistivity: a real line conducts far less once it's longer than a mean free path, and roughness can scatter its surface's states most.", "method": "Plane-wave PAW DFT in VASP, in r²SCAN, PBEsol and RPBE, at 450 eV, with the datasets Si and Ti_pv, about 15 Å of vacuum and no dipole correction. The structure is r²SCAN's, and in PBEsol and RPBE it's scaled evenly to that method's own bulk volume, without being relaxed again. The self-consistent run, which gives the work function, has a Gaussian smearing of 0.06 eV, and k-points that span 60 Å or more. In its fixed potential we took the bands and their slopes at 723 k-points in r²SCAN, on a mesh that is 2 times as fine near the Fermi level. Our own script then continued each level linearly across its cell of that mesh, found the chemical potential at 300 K, and averaged the number of open channels over the electrons' energies. The bulk's values are calculated likewise, along the same direction. The nominal thickness is that of a layer that holds the conductor's atoms at the bulk's mean volume for an atom. The excess energy is at 0 K, over as much of the bulk crystal as its atoms make. 1 fΩ m² is 10⁻¹⁵ Ω m², and one quantum is 77.5 µS.", "structure_found_by": "It's a flat cut through the crystal. It keeps r²SCAN's bulk lattice along its plane, in the shortest repeat. PBEsol relaxed all its atoms, both as cut and from a shaken start with no symmetry. The shaken one ended no lower, to within 4 meV, so r²SCAN then relaxed the other. Longer repeats and other packings weren't searched, so it needn't be the lowest form, and a real film might reconstruct or break up. r²SCAN's relaxation has 0.1 eV of smearing, and k-points that span 40 Å or more. With those it also tried a start with parallel moments and one with mixed signs. No moment of 0.1 μB stayed that lowers the cell by 3 meV, so the final runs start with no spin.", "tests": "Our sums gave free electrons' exact conductance within 1% in one, two and three dimensions, but they can miscount at a node or a small gap, usually upwards, unless the mesh there is very fine. Several metals' bulk conductances are within about 1% of those that a second code, our DFT code, gave by another method, and CoSi's and CuAl2's within 3%. A finer mesh moved most tested bulks' by at most about 1%. In seven films, of Cu, Ru, Mo, NiAl, MoP, CoSi and NbAs, a cutoff of 600 eV, 5 Å more vacuum, denser k-points or a finer mesh for the bands moved r²SCAN's conductance by at most 1.1%, its excess energy by 0.4% and its work function by 0.03 eV (0.7%). ", "lab_check": "The conductance hasn't been checked against measurements. The work functions missed our check, on 24 clean faces of ten elements, in films of 1.5 nm or more, against Derry, Kern and Worth's recommended values (as arXiv:1902.07811 quotes them). On average r²SCAN's were 0.28 eV (5.9%) off, PBEsol's 0.20 eV (4.2%) and RPBE's 0.41 eV (8.7%), mostly too low, where our mark was 5%. Their changes between faces were 38 to 43% off, against a mark of 35%, though about 89% had the right sign.", "results": {"r²SCAN": {"ballistic_conductance_along": {"[1-10]": {"in_quanta_of_2e2_over_h_per_nm_of_width": 4.56, "per_area_of_the_cross_section_per_fOhm_m2": 0.83, "the_bulk's_per_fOhm_m2": 0.622, "over_the_bulk's": 1.33, "quanta_with_the_chemical_potential_shifted_by_eV": {"-0.2": 3.72, "-0.1": 4.15, "+0.1": 4.4, "+0.2": 4.15}, "conductivity_over_the_bulk's_if_all_states_had_one_lifetime": 0.903}, "[100]": {"in_quanta_of_2e2_over_h_per_nm_of_width": 4.59, "per_area_of_the_cross_section_per_fOhm_m2": 0.834, "the_bulk's_per_fOhm_m2": 0.669, "over_the_bulk's": 1.25, "quanta_with_the_chemical_potential_shifted_by_eV": {"-0.2": 3.72, "-0.1": 4.21, "+0.1": 4.38, "+0.2": 4.13}, "conductivity_over_the_bulk's_if_all_states_had_one_lifetime": 0.92}}, "density_of_states_at_the_chemical_potential_per_eV_and_atom_of_the_conductor": 0.87, "the_bulk's_density_of_states": 0.356, "work_function_eV": 3.9, "excess_energy_eV_per_atom": 0.782, "excess_energy_per_nominal_surface_J_m2": 1.91}, "PBEsol": {"lengths_scaled_by": 0.9958, "ballistic_conductance_along": {"[1-10]": {"in_quanta_of_2e2_over_h_per_nm_of_width": 4.77, "per_area_of_the_cross_section_per_fOhm_m2": 0.87, "the_bulk's_per_fOhm_m2": 0.624, "over_the_bulk's": 1.39, "quanta_with_the_chemical_potential_shifted_by_eV": {"-0.2": 3.97, "-0.1": 4.41, "+0.1": 4.51, "+0.2": 4.2}, "conductivity_over_the_bulk's_if_all_states_had_one_lifetime": 0.944}, "[100]": {"in_quanta_of_2e2_over_h_per_nm_of_width": 4.8, "per_area_of_the_cross_section_per_fOhm_m2": 0.876, "the_bulk's_per_fOhm_m2": 0.672, "over_the_bulk's": 1.3, "quanta_with_the_chemical_potential_shifted_by_eV": {"-0.2": 3.98, "-0.1": 4.47, "+0.1": 4.49, "+0.2": 4.21}, "conductivity_over_the_bulk's_if_all_states_had_one_lifetime": 0.96}}, "density_of_states_at_the_chemical_potential_per_eV_and_atom_of_the_conductor": 0.916, "the_bulk's_density_of_states": 0.38, "work_function_eV": 4.03, "excess_energy_eV_per_atom": 0.844, "excess_energy_per_nominal_surface_J_m2": 2.08}, "RPBE": {"lengths_scaled_by": 1.0101, "ballistic_conductance_along": {"[1-10]": {"in_quanta_of_2e2_over_h_per_nm_of_width": 4.68, "per_area_of_the_cross_section_per_fOhm_m2": 0.842, "the_bulk's_per_fOhm_m2": 0.613, "over_the_bulk's": 1.37, "quanta_with_the_chemical_potential_shifted_by_eV": {"-0.2": 3.66, "-0.1": 4.13, "+0.1": 4.38, "+0.2": 4.24}, "conductivity_over_the_bulk's_if_all_states_had_one_lifetime": 0.955}, "[100]": {"in_quanta_of_2e2_over_h_per_nm_of_width": 4.75, "per_area_of_the_cross_section_per_fOhm_m2": 0.855, "the_bulk's_per_fOhm_m2": 0.661, "over_the_bulk's": 1.29, "quanta_with_the_chemical_potential_shifted_by_eV": {"-0.2": 3.66, "-0.1": 4.19, "+0.1": 4.38, "+0.2": 4.28}, "conductivity_over_the_bulk's_if_all_states_had_one_lifetime": 0.983}}, "density_of_states_at_the_chemical_potential_per_eV_and_atom_of_the_conductor": 1.03, "the_bulk's_density_of_states": 0.397, "work_function_eV": 3.8, "excess_energy_eV_per_atom": 0.692, "excess_energy_per_nominal_surface_J_m2": 1.66}}, "agreement_on_the_conductance_per_area": {"[1-10]": {"range_across_methods_as_percent_of_their_mean": 5, "it_is": "above the bulk's in every method"}, "[100]": {"range_across_methods_as_percent_of_their_mean": 5, "it_is": "above the bulk's in every method"}}, "inside_the_film": {"about": "In r²SCAN. The shares of the conductance along [1-10] weigh each state by its projections on the atoms' spheres, which favour d orbitals.", "layers": 2, "spacings_of_the_top_layers_in_the_bulk_and_here_A": [[2.131, 2.065]], "percent_of_the_conductance_by_layer_from_the_top": [["TiSi2", 50.0], ["TiSi2", 50.0]]}, "structure_in_r²SCAN": {"repeat_A": [[4.7607, 0.0, 0.0], [-2.3597, 4.1347, 0.0]], "currents'_directions": {"[1-10]": [1.0, 0.0, 0.0], "[100]": [0.502, 0.865, 0.0]}, "atoms_A": [["Si", 4.902, -5.416, 7.441], ["Si", 4.578, -2.854, 7.441], ["Ti", 2.36, -4.135, 7.67], ["Si", 5.757, -4.921, 9.659], ["Si", 3.723, -3.349, 9.659], ["Ti", 3.54, -6.202, 9.43]]}, "run_times": ["r²SCAN relaxation of a bulk crystal, in VASP, 2 runs (6 atoms): 101 to 345 s each on 16 vCPUs (AMD EPYC).", "r²SCAN bands of a bulk crystal, in VASP (6 atoms): 865 s on 32 vCPUs (AMD EPYC).", "PBEsol relaxation of a bulk crystal, in VASP, 2 runs (6 atoms): 52 to 232 s each on 16 vCPUs (AMD EPYC).", "PBEsol bands of a bulk crystal, in VASP (6 atoms): 338 s on 32 vCPUs (Intel Xeon).", "RPBE relaxation of a bulk crystal, in VASP, 2 runs (6 atoms): 48 to 154 s each on 16 vCPUs (AMD EPYC).", "RPBE bands of a bulk crystal, in VASP (6 atoms): 447 s on 32 vCPUs (AMD EPYC).", "PBEsol relaxation of a film, in VASP, 2 runs (6 atoms): 165 to 205 s each on 16 vCPUs (AMD EPYC).", "r²SCAN relaxation of a film, in VASP (6 atoms): 454 s on 16 vCPUs (AMD EPYC).", "r²SCAN single point of a film, in VASP, 2 runs (6 atoms): 314 to 425 s each on 16 vCPUs (Intel Xeon).", "r²SCAN bands of a film, in VASP (6 atoms): 2,018 s on 16 vCPUs (AMD EPYC).", "r²SCAN single point of a bulk crystal, in VASP (6 atoms): 268 s on 16 vCPUs (Intel Xeon).", "PBEsol bands of a film, in VASP (6 atoms): 869 s on 16 vCPUs (AMD EPYC).", "PBEsol single point of a bulk crystal, in VASP (6 atoms): 182 s on 16 vCPUs (AMD EPYC).", "RPBE bands of a film, in VASP (6 atoms): 831 s on 16 vCPUs (AMD EPYC).", "RPBE single point of a bulk crystal, in VASP (6 atoms): 209 s on 16 vCPUs (AMD EPYC)."]}